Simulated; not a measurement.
{"film": "porous organosilicate glass (SiCOH) with two methyl groups to three Si", "guest": "Ti", "charge": "+1", "method": "Plane-wave PAW DFT in our DFT code, at Γ, in fixed periodic cells with one added atom of the guest. Many starts were proposed by a learned potential, and r²SCAN found every structure here, with a cutoff of 330 eV, coarse grids and a held total spin. Energies are single points at those structures, with a free spin and the program's search for lower electronic states, in r²SCAN, r²SCAN+rVV10 and PBEsol at 570 eV, and in HSE06 and DD-PBE0 at 510 eV. (The cutoffs are smooth, and the program's warnings quote their upper ends, 10% higher.) Another method may prefer another site, spin or path than r²SCAN's. DD-PBE0 is PBE0 with 1/ε∞ of exact exchange, here 0.54. A full shell with a wide gap was tested for a magnetic state only in r²SCAN. There is no spin–orbit coupling, and no thermal or zero-point term. A cell's highest filled and lowest empty Kohn–Sham levels are given where they lie at the guest, shifted for its images, which can put them outside the gap.", "cells": "The film is modelled by 5 periodic cells, with no surface, which were chosen from 12 for a low energy and a wide gap. Each was built from chosen groups, with no dangling bond, by Wooten, Winer and Weaire's bond switching on our own rough springs, at a chosen 1.12 g/cm³ and around a pore about 1 nm wide, so its chemistry is assumed, and a deposited film has more defects. The learned potential PET-MAD-S 1.6 then relaxed each, with or without a brief anneal, and kept whichever of 50 or more local disturbances lowered it, and r²SCAN+rVV10 relaxed it to zero stress. This record uses 3 of them.", "check_against_measurements": "This film and charge haven't been checked. In the method's main check, which it missed, singly charged ions' barriers in SiO₂ and As₂Se₃ were about a quarter too low. Six looser comparisons were from 56% too low to 31% too high, and four disputed or doubtful measurements were missed by factors of 2 to 9.", "known_errors": "Cells' barriers scatter by a median 21% of their mean. A missed chain leaves a barrier too high, and a missed site too low. Searched twice as hard from another seed, 11 barriers under 2.8 eV moved by a mean of 7% (37% at worst). Higher ones are usually too high: 11 moved by a mean of 12% (39% at worst), mostly downwards. The RPA, at r²SCAN's structures, differed from 113 full shells' barriers by a mean of 4%, and VASP's r²SCAN from 14 barriers by 1%. In cells four times as large, 9 barriers at charge +1 moved by a mean of 1.4%, and 3 other saddles weren't found again. Real films have rarer and deeper traps, and other defects, than a few small cells do.", "film_alone": {"atoms_in_a_cell": {"Si": 27, "C": 18, "O": 45, "H": 54}, "density_g_per_cm3": 1.29, "r²SCAN_permittivity_at_Γ_as_a_median_of_three_cells": {"static": 2.59, "optical": 1.85}, "gap_at_Γ_eV": {"r²SCAN": 6.39, "r²SCAN+rVV10": 6.26, "PBEsol": 5.65, "HSE06": 7.02, "DD-PBE0": 10.24}}, "definitions": "A cell's barrier is the highest top on the lowest chain of hops found that takes the guest from its lowest site to a site at least 10 Å away, and counts from the lowest site. The search, in r²SCAN, pulled the guest from the low sites in many directions, ran elastic bands between some of them, converged the saddles that mattered, and relaxed to both sides of each. The other methods were run only at the first site and r²SCAN's one or two highest tops, so they can miss their own highest. It's that atom's own barrier, with no field and no other defect. The charge is the whole cell's, and the barrier has no correction for its images. The film's strain energy is that of its atoms as they stand, with the guest taken away, over the untouched film. Its lasting change compares the last site with the first, each emptied and relaxed. Two of the film's atoms count as bonded up to 0.33 Å over their covalent radii's sum, unless both are Si, Ge, B or P and they share two or more N, O or C neighbours. A bond is listed as broken or made only if their distance also changes by over 0.5 Å, and a metal's contacts with metals, Si or Ge aren't listed.", "this_charge's_mean_energy_over_the_stablest_at_mid-gap_eV": {"r²SCAN": 0.0, "HSE06": 0.0}, "mean_barrier_eV": {"r²SCAN": 1.85, "r²SCAN+rVV10": 1.86, "PBEsol": 2.15, "HSE06": 1.82, "DD-PBE0": 1.71}, "methods_spread_percent_of_r²SCAN's": 24, "methods_agree_on_the_cells'_order": false, "rates": {"about": "log₁₀ of the rate a second of such a move, from each method's mean barrier, with an assumed prefactor of 10¹³ a second, no field, and the film and the charge unchanged. An error of 0.2 eV is 1.5 powers of ten at 400 °C.", "100 °C": {"r²SCAN": -12.0, "r²SCAN+rVV10": -12.1, "PBEsol": -16.0, "HSE06": -11.6, "DD-PBE0": -10.1, "r²SCAN's_slowest_and_fastest_cells": [-18.5, -6.2]}, "400 °C": {"r²SCAN": -0.9, "r²SCAN+rVV10": -0.9, "PBEsol": -3.1, "HSE06": -0.6, "DD-PBE0": 0.2, "r²SCAN's_slowest_and_fastest_cells": [-4.5, 2.4]}}, "by_cell": {"cell 1": {"search": "167 pulls (4 of them drawing together atoms of the film that had lost a bond) and 7 bands met 136 sites and 12 converged saddles, in 9,756 force calls, of which the last 4,660 gained little or nothing.", "barrier_eV": {"r²SCAN": 2.34, "r²SCAN+rVV10": 2.37, "PBEsol": 2.22, "HSE06": 2.27, "DD-PBE0": 2.49}, "r²SCAN": {"lowest_site": {"film's_bonds_changed": {"broken": {"C–H": 1}}, "neighbours_Å": "H 1.72, C 2.08, O 2.19, O 2.19, O 2.28, O 2.50", "guest's_Bader_charge_e": 1.79, "cell's_moment_μB": 1.0, "guest's_Hirshfeld_moment_μB": 0.93, "highest_filled_level": {"over_the_film's_valence_edge_eV": 1.97, "share_on_the_guest": 0.81}, "lowest_empty_level": {"over_the_film's_valence_edge_eV": 3.45, "share_on_the_guest": 0.8}, "film's_strain_energy_eV": 6.04, "atoms_within_3.6_Å_of_the_guest_xyz": "H -1.11 -0.73 1.10; C 0.14 1.99 0.57; O -1.39 -0.11 -1.69; O 1.54 -0.85 1.31; O 1.18 -1.71 -0.93; H -0.73 1.92 1.26; O 0.88 0.72 -2.23; H 1.04 2.01 1.20; Si 2.44 -1.66 0.16; Si -0.32 -0.07 -2.98; Si -3.05 0.16 -1.52; Si 1.40 -1.26 2.92; Si 0.67 -2.68 -2.18; Si 0.02 3.50 -0.47; Si 1.88 2.04 -2.20"}, "highest_top": {"distance_from_the_lowest_site_Å": 4.7, "film's_bonds_changed_since_then": "none", "neighbours_Å": "H 1.81, C 2.04, H 2.05, O 2.22, O 2.24, O 2.84", "guest's_Bader_charge_e": 1.31, "cell's_moment_μB": 1.0, "guest's_Hirshfeld_moment_μB": 0.98, "highest_filled_level": {"over_the_film's_valence_edge_eV": 2.48, "share_on_the_guest": 0.45}, "lowest_empty_level": {"over_the_film's_valence_edge_eV": 3.85, "share_on_the_guest": 0.65}, "film's_strain_energy_eV": 2.41, "atoms_within_3.6_Å_of_the_guest_xyz": "H -1.05 0.57 -1.36; C 0.06 -0.09 -2.04; H 1.15 0.05 -1.70; O 1.18 0.96 1.62; O -0.17 -1.65 1.51; H -0.15 -1.18 -1.99; O 2.36 -1.26 0.95; Si 1.23 -2.42 1.07; Si 2.68 0.21 1.60; O 0.98 -3.04 -0.40; Si 0.64 2.37 2.38; O 0.37 3.34 1.12; H -1.68 1.63 2.66"}, "hops": [{"top_eV": 1.17, "top_is": "the highest point of a pull or a band, as no saddle converged", "neighbours_at_the_top_Å": "H 1.73, C 2.05, O 2.08, O 2.15, O 2.79", "next_site_eV": 0.65, "neighbours_there_Å": "H 1.72, C 2.10, O 2.11, O 2.13, O 2.39", "guest_moves_Å": 1.1, "film's_largest_move_Å": 1.7}, {"top_eV": 1.17, "top_is": "the highest point of a pull or a band, as no saddle converged", "neighbours_at_the_top_Å": "H 1.73, C 2.05, O 2.07, O 2.15, O 2.81", "next_site_eV": 0.01, "neighbours_there_Å": "H 1.73, C 2.08, O 2.19, O 2.20, O 2.27, O 2.50", "guest_moves_Å": 1.1, "film's_largest_move_Å": 1.7}, {"top_eV": 0.87, "neighbours_at_the_top_Å": "H 1.72, C 2.09, O 2.15, O 2.35, O 2.71", "next_site_eV": 0.13, "neighbours_there_Å": "H 1.73, C 2.11, O 2.21, O 2.28, O 2.35, O 2.48", "guest_moves_Å": 0.6, "film's_largest_move_Å": 1.0, "lesser_sites_passed": 1}, {"top_eV": 1.51, "neighbours_at_the_top_Å": "H 1.72, C 2.04, O 2.06", "next_site_eV": 0.94, "neighbours_there_Å": "H 1.71, C 2.10, O 2.13, O 2.21, O 2.55", "guest_moves_Å": 4.5, "film's_largest_move_Å": 4.8, "lesser_sites_passed": 5}, {"top_eV": 2.34, "neighbours_at_the_top_Å": "H 1.81, C 2.04, H 2.05, O 2.22, O 2.24, O 2.84", "next_site_eV": 0.71, "neighbours_there_Å": "H 2.13, H 2.15, O 2.37, O 2.37, O 2.42, O 2.43", "guest_moves_Å": 3.7, "film's_largest_move_Å": 2.5, "lesser_sites_passed": 4}, {"top_eV": 1.58, "top_is": "the highest point of a pull or a band, as no saddle converged", "neighbours_at_the_top_Å": "O 2.13, H 2.13, H 2.13, O 2.24, O 2.30", "next_site_eV": 1.06, "neighbours_there_Å": "H 2.06, H 2.09, O 2.14, O 2.21", "guest_moves_Å": 2.2, "film's_largest_move_Å": 1.7, "lesser_sites_passed": 1}], "film's_bonds_changed_at_the_end": {"made": {"C–H": 1}}, "lasting_change_in_the_film_eV": -0.16}}, "cell 2": {"search": "426 pulls (11 of them drawing together atoms of the film that had lost a bond) and 21 bands met 312 sites and 31 converged saddles, in 24,092 force calls, of which the last 3,888 gained little or nothing.", "barrier_eV": {"r²SCAN": 1.42, "r²SCAN+rVV10": 1.39, "PBEsol": 2.28, "HSE06": 1.5, "DD-PBE0": 1.05}, "r²SCAN": {"lowest_site": {"film's_bonds_changed": {"broken": {"Si–O": 1}}, "neighbours_Å": "O 1.78, O 2.24, O 2.25, O 2.26, O 2.36, Si 2.60", "guest's_Bader_charge_e": 1.79, "cell's_moment_μB": 1.0, "guest's_Hirshfeld_moment_μB": 0.9, "highest_filled_level": {"over_the_film's_valence_edge_eV": 1.45, "share_on_the_guest": 0.84}, "lowest_empty_level": {"over_the_film's_valence_edge_eV": 3.41, "share_on_the_guest": 0.79}, "film's_strain_energy_eV": 7.42, "atoms_within_3.6_Å_of_the_guest_xyz": "O 0.32 1.18 1.30; O -1.35 -1.50 0.96; O -1.57 1.27 -1.00; O 0.96 -2.03 0.29; O -0.94 -0.88 -1.98; Si 1.52 1.04 -1.84; Si -1.14 0.69 -2.49; Si -0.08 -2.40 1.55; O 0.29 1.24 -2.99; O -3.24 0.25 0.73; O 0.51 -1.67 2.85; Si 1.04 1.86 2.61; Si -2.97 1.61 -0.13; Si -3.00 -1.33 0.96; Si 1.69 -2.93 -0.92"}, "highest_top": {"distance_from_the_lowest_site_Å": 10.2, "film's_bonds_changed_since_then": {"made": {"Si–O": 1}}, "neighbours_Å": "H 2.11, H 2.12, O 2.21, O 2.32", "guest's_Bader_charge_e": 1.01, "cell's_moment_μB": 3.0, "guest's_Hirshfeld_moment_μB": 2.51, "highest_filled_level": {"over_the_film's_valence_edge_eV": 2.52, "share_on_the_guest": 0.76}, "lowest_empty_level": {"over_the_film's_valence_edge_eV": 4.16, "share_on_the_guest": 0.74}, "film's_strain_energy_eV": 0.72, "atoms_within_3.6_Å_of_the_guest_xyz": "H -0.59 -1.95 -0.55; H -1.59 -1.15 0.79; O 1.44 1.60 -0.51; O 2.07 -0.25 1.00; C -1.05 -2.07 0.46; Si 2.37 1.36 0.84; O -0.82 2.23 1.84; Si 0.07 -2.76 1.81; H -1.87 -2.77 0.27; Si 2.80 -1.75 0.84; Si 1.42 2.47 -1.94; O 1.75 2.12 2.10; O 1.63 -2.77 1.31; H 2.40 -1.94 -1.58"}, "hops": [{"top_eV": 1.12, "top_is": "the highest point of a pull or a band, as no saddle converged", "neighbours_at_the_top_Å": "O 1.80, O 2.20, O 2.29, O 2.36, Si 2.64", "next_site_eV": 0.41, "neighbours_there_Å": "O 1.81, O 2.24, O 2.33, O 2.34, Si 2.54, O 2.65", "guest_moves_Å": 2.1, "film's_largest_move_Å": 1.4, "lesser_sites_passed": 2}, {"top_eV": 0.97, "neighbours_at_the_top_Å": "O 2.16, O 2.22, O 2.26, O 2.29, O 2.52", "next_site_eV": 0.63, "neighbours_there_Å": "O 2.28, O 2.31, O 2.31, O 2.34, O 2.50", "guest_moves_Å": 1.1, "film's_largest_move_Å": 3.3, "lesser_sites_passed": 1}, {"top_eV": 1.37, "neighbours_at_the_top_Å": "O 2.14, O 2.22, O 2.22", "next_site_eV": 1.13, "neighbours_there_Å": "O 2.20, O 2.20, O 2.23", "guest_moves_Å": 3.1, "film's_largest_move_Å": 1.9, "lesser_sites_passed": 2}, {"top_eV": 1.42, "neighbours_at_the_top_Å": "O 2.15, O 2.22", "next_site_eV": 0.96, "neighbours_there_Å": "H 2.07, O 2.19, O 2.25, H 2.35, O 2.45", "guest_moves_Å": 3.5, "film's_largest_move_Å": 1.3, "lesser_sites_passed": 3}, {"top_eV": 1.42, "neighbours_at_the_top_Å": "H 2.11, H 2.12, O 2.21, O 2.32", "next_site_eV": 1.15, "neighbours_there_Å": "H 2.13, O 2.21, O 2.27, H 2.28, O 2.36", "guest_moves_Å": 4.0, "film's_largest_move_Å": 2.5, "lesser_sites_passed": 4}], "film's_bonds_changed_at_the_end": {"made": {"Si–O": 1}}, "lasting_change_in_the_film_eV": -0.11}}, "cell 3": {"search": "3 paths that a learned potential proposed, 259 pulls (7 of them drawing together atoms of the film that had lost a bond) and 13 bands met 223 sites and 20 converged saddles, in 15,227 force calls, of which the last 4,865 gained little or nothing.", "barrier_eV": {"r²SCAN": 1.8, "r²SCAN+rVV10": 1.83, "PBEsol": 1.96, "HSE06": 1.7, "DD-PBE0": 1.59}, "r²SCAN": {"lowest_site": {"film's_bonds_changed": {"broken": {"C–H": 1}}, "neighbours_Å": "H 1.71, C 2.06, O 2.15, O 2.19, O 2.21", "guest's_Bader_charge_e": 1.77, "cell's_moment_μB": 1.0, "guest's_Hirshfeld_moment_μB": 0.93, "highest_filled_level": {"over_the_film's_valence_edge_eV": 1.83, "share_on_the_guest": 0.82}, "lowest_empty_level": {"over_the_film's_valence_edge_eV": 3.43, "share_on_the_guest": 0.79}, "film's_strain_energy_eV": 5.92, "atoms_within_3.6_Å_of_the_guest_xyz": "H -1.08 1.21 0.54; C 0.19 0.19 -2.04; O -1.45 -1.58 0.17; O 1.36 1.06 1.36; O 0.86 -1.83 0.89; H -0.46 1.07 -2.17; H -0.40 -0.69 -2.34; Si -0.53 -2.72 0.95; Si 2.98 0.85 0.99; Si 0.68 1.90 2.66; Si 2.50 -2.19 0.70; O 3.22 -0.74 0.86; Si -3.13 -1.47 -0.12; H -3.18 0.41 1.42; O -0.29 0.86 3.41; Si 1.68 0.27 -3.10; O 1.29 3.16 -1.08"}, "highest_top": {"distance_from_the_lowest_site_Å": 4.9, "film's_bonds_changed_since_then": {"made": {"C–H": 1}}, "neighbours_Å": "H 2.03, O 2.19, H 2.22, H 2.23, H 2.38, O 2.81", "guest's_Bader_charge_e": 0.98, "cell's_moment_μB": 3.0, "guest's_Hirshfeld_moment_μB": 2.49, "highest_filled_level": {"over_the_film's_valence_edge_eV": 2.56, "share_on_the_guest": 0.76}, "lowest_empty_level": {"over_the_film's_valence_edge_eV": 3.91, "share_on_the_guest": 0.64}, "film's_strain_energy_eV": 0.82, "atoms_within_3.6_Å_of_the_guest_xyz": "H -1.38 0.77 1.28; O -0.08 0.33 -2.16; H 0.64 -0.29 2.10; H 1.87 0.59 1.06; H -2.30 -0.53 0.29; C 1.38 0.53 2.05; C -2.21 0.04 1.23; O 0.51 2.55 -1.08; Si -0.41 1.95 -2.29; H -2.13 -0.65 2.07; Si -0.70 -1.04 -2.92; H 0.57 -2.74 -1.62; O -2.13 -1.16 -2.17; H 2.20 0.16 2.67; Si 0.81 2.21 2.66; O -1.97 2.22 -1.98"}, "hops": [{"top_eV": 1.46, "top_is": "the highest point of a pull or a band, as no saddle converged", "neighbours_at_the_top_Å": "H 2.12, O 2.15, H 2.30, O 2.50", "next_site_eV": 0.76, "neighbours_there_Å": "O 2.14, O 2.15, O 2.21, O 2.28", "guest_moves_Å": 2.4, "film's_largest_move_Å": 2.9, "lesser_sites_passed": 6}, {"top_eV": 1.09, "top_is": "the highest point of a pull or a band, as no saddle converged", "neighbours_at_the_top_Å": "O 2.24, O 2.26, O 2.31, O 2.46", "next_site_eV": 0.74, "neighbours_there_Å": "H 2.09, O 2.15, O 2.25, O 2.29, O 2.34", "guest_moves_Å": 0.4, "film's_largest_move_Å": 1.3}, {"top_eV": 1.8, "neighbours_at_the_top_Å": "H 2.03, O 2.19, H 2.22, H 2.23, H 2.38, O 2.81", "next_site_eV": 0.9, "neighbours_there_Å": "H 2.14, O 2.22, O 2.25, O 2.27, H 2.29", "guest_moves_Å": 7.5, "film's_largest_move_Å": 2.7, "lesser_sites_passed": 12}, {"top_eV": 1.45, "top_is": "the highest point of a pull or a band, as no saddle converged", "neighbours_at_the_top_Å": "H 1.99, H 2.01, O 2.31, O 2.41", "next_site_eV": 1.06, "neighbours_there_Å": "H 2.08, H 2.10, H 2.18, O 2.29, O 2.31, O 2.36", "guest_moves_Å": 1.3, "film's_largest_move_Å": 1.7}, {"top_eV": 1.6, "top_is": "the highest point of a pull or a band, as no saddle converged", "neighbours_at_the_top_Å": "H 2.04, H 2.09, H 2.14, O 2.18, O 2.23", "next_site_eV": 1.0, "neighbours_there_Å": "H 2.04, O 2.12, O 2.21, H 2.31", "guest_moves_Å": 1.5, "film's_largest_move_Å": 3.6, "lesser_sites_passed": 1}, {"top_eV": 1.64, "top_is": "the highest point of a pull or a band, as no saddle converged", "neighbours_at_the_top_Å": "O 2.27, O 2.27, O 2.57", "next_site_eV": 1.49, "neighbours_there_Å": "O 2.24, O 2.27, O 2.55", "guest_moves_Å": 2.6, "film's_largest_move_Å": 1.3}], "film's_bonds_changed_at_the_end": {"made": {"C–H": 1}}, "lasting_change_in_the_film_eV": 0.0}}}, "doubts": ["Some of these results are doubtful; see the notes after them."], "notes_on_the_results": {"doubts": ["In the single step over the highest top in cell 1, one of the film's atoms moves 2.0 Å, and the guest only 0.3 Å. That may be what frees the guest, or a lower chain may avoid it.", "At the highest top in cell 2, the state in r²SCAN, r²SCAN+rVV10, PBEsol, HSE06 and DD-PBE0 has a moment of about 3 μB, but the structure was found with 1.", "In cell 2 the single points put the barrier far from the search's own, so an electronic state probably differs.", "At the highest top in cell 3, the state in r²SCAN, r²SCAN+rVV10, PBEsol, HSE06 and DD-PBE0 has a moment of about 3 μB, but the structure was found with 1.", "In cell 3 the single points put the barrier far from the search's own, so an electronic state probably differs."]}, "run_times": ["further relaxations at one charge, in r²SCAN at the searches' cutoff, in our DFT code, 3 runs (145 atoms): 227 to 323 s each on one H100.", "a stretch of the search for hops, in r²SCAN at the searches' cutoff, in our DFT code, 8 runs (145 atoms): 778 to 4,354 s each on one H100.", "searches for saddles and their ends with a learned potential, and not DFT, 6 runs (145 atoms): 727 to 1,194 s each on one shared H100.", "bands that could complete a lower chain, in r²SCAN at the searches' cutoff, in our DFT code, 2 runs (145 atoms): 36 to 241 s each on one H100.", "single points in r²SCAN, with the search for lower states, in our DFT code, 11 runs (144 to 145 atoms): 59 to 1,559 s each on 8 vCPUs (AMD EPYC 9755).", "single points in r²SCAN, then r²SCAN+rVV10, then PBEsol, with the search for lower states, in our DFT code, 8 runs (145 atoms): 231 to 779 s each on 8 vCPUs (AMD EPYC 9755).", "single points in HSE06, then DD-PBE0, with the search for lower states, in our DFT code, 8 runs (145 atoms): 38 to 79 s each on one H100.", "relaxations of the film with the guest taken out, in r²SCAN at the searches' cutoff, in our DFT code, 3 runs (144 atoms): 381 to 616 s each on 4 vCPUs (AMD EPYC 9755).", "saddles from proposed paths, in r²SCAN at the searches' cutoff, in our DFT code (145 atoms): 363 s on one H100."]}